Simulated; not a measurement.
{"formula": "BiFe2CmO6", "space_group": "Pmc2_1", "property": "orbital make-up of the electronic states", "method": {"name": "r²SCAN+U (U = 2.5 eV on Fe), with Löwdin's projections of the states", "program": "our DFT code", "known_error": "In our tests on eleven compounds of Cr to Ni, VASP's U, which acts on other orbitals than our DFT code's, gave the d states 1 to 9 points more of the valence edge, in one made the lowest empty state another band's, and moved the d states' centre up by up to 0.4 eV and the anion's p down by up to 0.6 in the five where those were compared, while another choice of orbitals often changes a share by 10 to 60% of itself."}, "notes": ["Our DFT code projects the states on free atoms' orbitals, made orthogonal by Löwdin's method, and our own script averages over energy, so counts and shares are approximate.", "A shell's centre is the mean energy of the middle 80% of its filled states, over all its element's atoms, and its marks are the means around their 10% and 90% points. Its count includes its share of the bonds, so a formally empty shell has one too.", "What a shell has below the lowest energy that is counted, as in the 2s bands of N, O and F, is left out, so its count can be short.", "Energies are from the valence-band top, and states are counted down to −12 eV, or −17 for Bi 6s. A shell may have gaps between its marks, so its centre is a mean and needn't be a level. Weight in a distant band can pull a mark far out, and the centre too.", "The U lowers the filled states of the shell that it acts on and raises the empty ones, so these figures depend on its size.", "In reality the 5f states of Cm are much changed by spin–orbit coupling and by correlation, which are left out, so their figures are only a rough guide.", "The shares of the highest filled and the lowest empty state are means over any states that are degenerate with them. Those within 0.3 eV can differ, since a flatter band nearby can outweigh that state.", "The rest of the states lies in shells that aren't named, such as most elements' outer s, or in no orbital, as between the atoms. Most metals' empty p shells aren't projected on, so their neighbours' counts and shares take in part of that weight.", "The d shell of Cm is wide enough to take in part of the neighbours' states, so its weight in the filled states can be too high.", "These states are calculated without spin–orbit coupling, which would split Bi 6p.", "The remaining notes are on the crystal's structure and ground state.", "Nearly all the compounds of Cm from which the hull is built are copies of like elements' compounds, so a missing competing phase is likelier than usual.", "In our tests on oxides, the gap in r²SCAN with a U missed measured ones by 0.5 eV on average, and was about as often too wide as too narrow.", "With spin–orbit coupling a gap in r²SCAN+U is usually too narrow, so it needn't be nearer the real one than the gap without.", "r²SCAN+U can choose the wrong magnetic order, or give one to a crystal that really has none."], "values": {"filled_shells": {"Bi 6s": {"electrons_per_atom": 1.8, "centre_eV": -8.46, "lower_mark_eV": -10.1, "upper_mark_eV": -0.6}, "Bi 6p": {"electrons_per_atom": 1.3, "centre_eV": -3.96, "lower_mark_eV": -5.9, "upper_mark_eV": -2.0}, "Fe 3d": {"electrons_per_atom": 5.7, "centre_eV": -5.72, "lower_mark_eV": -6.8, "upper_mark_eV": -1.7}, "Cm 6d": {"electrons_per_atom": 1.2, "centre_eV": -3.3, "lower_mark_eV": -5.8, "upper_mark_eV": -1.2}, "Cm 5f": {"electrons_per_atom": 7.1, "centre_eV": -0.84, "lower_mark_eV": -2.2, "upper_mark_eV": -0.3}, "O 2p": {"electrons_per_atom": 5.0, "centre_eV": -2.77, "lower_mark_eV": -5.6, "upper_mark_eV": -0.7}}, "shares_within_0.3_eV_of_the_valence_band_top_percent": {"O 2p": 52, "Cm 5f": 35, "Fe 3d": 5, "Bi 6s": 5, "Cm 6d": 1, "Bi 6p": 1, "the rest": 2}, "shares_within_0.3_eV_of_the_conduction_band_bottom_percent": {"Fe 3d": 87, "O 2p": 8, "Bi 6p": 1, "Cm 5f": 1, "Cm 6d": 1, "the rest": 1}, "shares_of_the_highest_filled_state_percent": {"O 2p": 58, "Cm 5f": 30, "Bi 6s": 5, "Fe 3d": 4, "Cm 6d": 1, "the rest": 2}, "shares_of_the_lowest_empty_state_percent": {"Fe 3d": 88, "O 2p": 6, "Cm 6d": 3, "Cm 5f": 1, "Bi 6p": 1, "the rest": 2}}, "structure": {"cell": {"a": 7.797, "b": 5.43, "c": 5.643}, "sites": [["Bi", "2a", 0, 0.2412, 0], ["Fe", "4c", 0.2516, 0.2508, 0.4546], ["Cm", "2b", 0.5, 0.2647, 0.8987], ["O", "2a", 0, 0.3468, 0.4294], ["O", "2b", 0.5, 0.1555, 0.4844], ["O", "4c", 0.206, 0.0575, 0.7616], ["O", "4c", 0.3025, 0.4529, 0.1626]], "relaxed_in": "r²SCAN+U (U = 2.5 eV on Fe)", "starting_structure": "a guess, made by putting other elements into another crystal's structure, with its cell estimated from like compounds, by learned potentials and a fit to DFT's volumes"}, "ground_state": {"method": "r²SCAN+U", "program": "our DFT code", "energy_above_hull_meV_per_atom": 17, "magnetic_order": "antiferromagnetic"}, "run_times": {"this_property": ["Our DFT code, r²SCAN+U single point with density of states (20 atoms, 100 k-points, 700-point k-mesh for the density of states, spin-polarised): 9.7 min on 16 vCPUs (Intel Xeon)."]}}